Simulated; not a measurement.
{"formula": "VRuIrPt", "space_group": "Pmmm", "property": "electric field gradients and quadrupole couplings", "method": {"name": "r²SCAN", "program": "dft", "known_error": "These runs use's own PAW data, which differ from the ground state's."}, "notes": ["The gradients are for atoms at rest. Vzz is the tensor's principal value of largest size. A coupling is the size of eQVzz/h, for the isotope's tabulated quadrupole moment Q (Stone, IAEA, INDC(NDS)-0833, 2021).", "Spin–orbit coupling is left out, which can move the gradients at and beside Ir and Pt. In our tests it moved some heavy elements' by next to nothing, and Bi's in Bi₂Se₃ by over half.", "We haven't compared a gradient at Pt with measurement, so the known error doesn't cover it."], "caution": "Some of these results are doubtful; see the notes after them.", "values": {"sites": {"V": {"Vzz_1e21_V_per_m2": -0.98, "asymmetry": 0.44, "isotope": "51V", "quadrupole_coupling_size_MHz": 1.23, "highest_NQR_line_MHz": 0.258}, "Ru": {"Vzz_1e21_V_per_m2": -2.64, "asymmetry": 0.54, "isotope": "101Ru", "quadrupole_coupling_size_MHz": 29.4, "highest_NQR_line_MHz": 8.39}, "Ir": {"Vzz_1e21_V_per_m2": 5.03, "asymmetry": 0.54, "Vzz_axis": "along a", "isotope": "191Ir", "quadrupole_coupling_size_MHz": 99.3, "highest_NQR_line_MHz": 52.0}, "Pt": {"Vzz_1e21_V_per_m2": -2.72, "asymmetry": 0.76}}}, "structure": {"cell": {"a": 3.762, "b": 3.817, "c": 3.866}, "sites": [["V", "1a", 0, 0, 0], ["Ru", "1f", 0.5, 0.5, 0], ["Ir", "1d", 0.5, 0, 0.5], ["Pt", "1g", 0, 0.5, 0.5]], "relaxed_in": "r²SCAN", "starting_structure": "a calculated one from the Alexandria database"}, "ground_state": {"method": "r²SCAN", "program": "dft", "energy_above_hull_meV_per_atom": 13, "magnetic_order": "none"}, "notes_on_the_results": {"notes": ["By Löwdin's projections in the DFT code, Ir's d orbitals hold 7.90 electrons, and dxy + dx²−y² − (dxz + dyz)/2 − dz² is −0.02, with z along the axis of Vzz. These counts move charge from anions to cations, so they compare only between sites with like neighbours, and to about 0.03 electron. A positive imbalance makes Vzz more positive, but uneven p orbitals, which aren't counted, often outweigh it.", "The gradient at Pt is what is left of large parts that cancel.", "The gradient at Ir is less sure than the known error says.", "At V, Ru and Pt, a coarser mesh of k-points may change the gradient by up to a quarter, or by 0.04 × 10²¹ V/m² where it is small."]}, "run_times": {"this_property": ["r²SCAN single point with electric field gradients (4 atoms, 17,640 k-points): 2.3 min on 4 vCPUs (Intel Xeon).", "r²SCAN single point with electric field gradients on a coarser k-mesh as a check (4 atoms, 6,750 k-points): 1.9 min on 4 vCPUs (Intel Xeon).", "r²SCAN single point (4 atoms, 3,744 k-points): 30 s on 4 vCPUs (AMD EPYC).", "Together these used 19 vCPU-minutes."]}}